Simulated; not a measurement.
{"formula": "C11H10N4O3", "space_group": "P-1", "property": "relaxed structure and formation energy", "method": {"name": "r²SCAN+rVV10", "program": "dft", "known_error": "On molecular and organic crystals with hydrogen in our tests, none with a Hubbard U, it put 14 formation energies 0.1 eV per atom below their measured enthalpies, and made volumes 5% too small, on average. Its competing phases and elements may have used any of our builds. Put on one zero, their energies agreed within 0.13 meV per atom in nine of ten, but about one magnetic run in fifty ended in another state."}, "notes": ["DFT took every step of the relaxation. No distortion of lower symmetry was looked for, except any that an order of spins or orbitals brings, so the crystal may be unstable against one.", "The hull is built from a list of measured and predicted phases of these elements, in the same method. Most of those were relaxed by a learned potential and then loosely by DFT, which in a few left the potential's cell as it was.", "The formation energy leaves out zero-point energy, which matters with so much hydrogen, and in our tests those of compounds rich in N–H bonds lay 0.06 to 0.19 eV per atom below their measured enthalpies.", "The cohesive energy is relative to free atoms, and not to free molecules.", "An organic compound can lie far above the hull and still keep, since its bonds change only over high barriers.", "The groups are judged by their atoms' distances, and leave out bonds to metals.", "A label such as C1 counts that element's sites, in the structure's order.", "The formation energy is relative to graphite, H₂ molecules, O₂ molecules and N₂ molecules.", "Our list of phases has no other structure of this formula, so none was compared.", "In a crystal of molecules, the gap in r²SCAN+rVV10 was typically 35 to 45% narrower than by G₀W₀ in our tests."], "values": {"formation_energy_eV_per_atom": -0.232, "energy_above_hull_meV_per_atom": 219, "cohesive_energy_eV_per_atom": 5.09, "band_gap_eV": 2.59, "gap_is_direct": false, "least_direct_gap_eV": 2.6, "density_g_per_cm3": 1.58, "volume_Å3_per_atom": 9.24, "magnetic_order": "none", "covalent_groups_of_non_metals_per_formula_unit": {"C6H7N2O": 1, "C5H3N2O2": 1}, "dimensions_of_bonding": 0, "is_polar": false, "nearest_neighbours_Å": {"H–N": 1.02, "C–H": 1.08, "C–O": 1.24, "C–N": 1.33, "C–C": 1.38}, "neighbours": {"C1 and C5": "1 H at 1.08 Å and 2 C at 1.38 to 1.40 Å (C–C–C 119 to 120°)", "C2, C6, C7, C10 and C11": "1 H at 1.08 to 1.09 Å, 1 N at 1.33 to 1.34 Å and 1 C at 1.38 to 1.40 Å (N–C–C 120 to 122°)", "C3": "1 O at 1.24 Å, 1 N at 1.33 Å (O–C–N 124°) and 1 C at 1.51 Å", "C4": "3 C (1 at 1.39, 1 at 1.40 and 1 at 1.51 Å)", "C8": "2 O at 1.25 and 1.27 Å (126° apart) and 1 C at 1.51 Å", "C9": "1 N at 1.34 Å and 2 C at 1.40 and 1.51 Å", "H1, H2, H3, H7, H8, H9 and H10": "1 C at 1.08 to 1.09 Å", "H4 and H6": "1 N at 1.02 Å, facing 1 O at 1.93 Å (N–H···O 168 to 176°)", "H5": "1 N at 1.12 Å, facing 1 O at 1.43 Å (N–H···O 176°)", "O1, O2 and O3": "1 C at 1.24 to 1.27 Å", "N1": "1 H at 1.12 Å and 2 C at 1.34 Å (C–N–C 122°)", "N2": "2 H at 1.02 Å (118° apart) and 1 C at 1.33 Å", "N3 and N4": "2 C at 1.33 to 1.34 Å (117° apart)"}, "lowest_mixture_of_other_formulas": [{"formula": "NH4CH2O2N", "space_group": "Ibam", "share_of_atoms": 0.589, "formation_energy_eV_per_atom": -0.731, "structure_is_from": "the Materials Project"}, {"formula": "C", "share_of_atoms": 0.321}, {"formula": "C3H6N6", "space_group": "P2_1/c", "share_of_atoms": 0.089, "formation_energy_eV_per_atom": -0.23}], "energy_above_that_mixture_meV_per_atom": 219}, "structure": {"cell": {"a": 7.719, "b": 7.884, "c": 10.121, "alpha": 75.41, "beta": 76.74, "gamma": 61.11}, "sites": [["C", "2i", 0.0007, 0.4402, 0.1841], ["C", "2i", 0.0249, 0.4295, 0.7359], ["C", "2i", 0.0769, 0.803, 0.8699], ["C", "2i", 0.1101, 0.6647, 0.7772], ["C", "2i", 0.2425, 0.6384, 0.6556], ["C", "2i", 0.238, 0.8899, 0.3305], ["C", "2i", 0.2597, 0.5077, 0.5787], ["C", "2i", 0.3305, 0.1271, 0.3891], ["C", "2i", 0.3623, 0.9806, 0.3031], ["C", "2i", 0.4109, 0.7242, 0.1525], ["C", "2i", 0.4669, 0.1834, 0.8768], ["H", "2i", 0.0569, 0.6565, 0.2413], ["H", "2i", 0.1056, 0.4198, 0.0912], ["H", "2i", 0.1154, 0.9229, 0.4135], ["H", "2i", 0.1717, 0.9795, 0.9089], ["H", "2i", 0.1722, 0.298, 0.5584], ["H", "2i", 0.3209, 0.8561, 0.7719], ["H", "2i", 0.3301, 0.7186, 0.6203], ["H", "2i", 0.3551, 0.4795, 0.4819], ["H", "2i", 0.3477, 0.2111, 0.9621], ["H", "2i", 0.4325, 0.6189, 0.091], ["O", "2i", 0.064, 0.1646, 0.0356], ["O", "2i", 0.1852, 0.1584, 0.4851], ["O", "2i", 0.4419, 0.208, 0.3606], ["N", "2i", 0.1535, 0.4066, 0.6204], ["N", "2i", 0.2008, 0.8827, 0.8467], ["N", "2i", 0.2633, 0.7605, 0.2561], ["N", "2i", 0.4899, 0.0566, 0.8013]], "relaxed_in": "r²SCAN+rVV10", "before_relaxation": {"source": "a measured one from the Crystallography Open Database", "space_group": "P-1", "cell": {"a": 7.793, "b": 8.016, "c": 10.256, "alpha": 76.95, "beta": 77.24, "gamma": 61.96}, "sites": [["C", "2i", 0.0021, 0.4392, 0.1843], ["C", "2i", 0.0247, 0.4315, 0.7357], ["C", "2i", 0.0715, 0.8041, 0.8712], ["C", "2i", 0.1059, 0.6647, 0.7794], ["C", "2i", 0.237, 0.6361, 0.6606], ["C", "2i", 0.2453, 0.8906, 0.3326], ["C", "2i", 0.254, 0.5064, 0.5843], ["C", "2i", 0.3368, 0.1273, 0.3888], ["C", "2i", 0.365, 0.9826, 0.3045], ["C", "2i", 0.4146, 0.7285, 0.156], ["C", "2i", 0.4673, 0.1786, 0.8732], ["H", "2i", 0.0467, 0.6393, 0.2383], ["H", "2i", 0.0923, 0.4215, 0.1063], ["H", "2i", 0.1451, 0.9199, 0.4049], ["H", "2i", 0.164, 0.97, 0.9061], ["H", "2i", 0.17, 0.278, 0.551], ["H", "2i", 0.299, 0.86, 0.784], ["H", "2i", 0.3119, 0.7033, 0.6331], ["H", "2i", 0.34, 0.4889, 0.5041], ["H", "2i", 0.369, 0.206, 0.9467], ["H", "2i", 0.4369, 0.6399, 0.1016], ["O", "2i", 0.0682, 0.1617, 0.0374], ["O", "2i", 0.1901, 0.1591, 0.4846], ["O", "2i", 0.4453, 0.2047, 0.3648], ["N", "2i", 0.1509, 0.4049, 0.6215], ["N", "2i", 0.1942, 0.8823, 0.8497], ["N", "2i", 0.2702, 0.7611, 0.2588], ["N", "2i", 0.4902, 0.0513, 0.7992]]}}, "measured": ["Measured at 100 K: a = 7.793 Å, b = 8.016 Å, c = 10.256 Å, α = 76.95°, β = 77.24° and γ = 61.96° (Crystal Growth & Design, 2015; COD 4512558). The relaxed volume is 5.2% smaller. In the measured cell, the relaxed fractional coordinates put every atom but H within 0.08 Å of its measured place, and every H within 0.25 Å. A measured place of H is often rough, above all where it was found with X-rays, which hardly see H and put it too near the atom that it is bonded to."], "notes_on_the_results": {"notes": ["Its volume ends 5% smaller than in the measured structure from which it began. The calculation leaves out thermal and zero-point expansion.", "The strongest bonds, judged by their lengths, form separate C₆H₇ON₂ and C₅H₃O₂N₂ groups, and the shortest contact between those is H–O at 1.43 Å. Between atoms other than H it is O–N at 2.55 Å.", "Started from a learned potential's guess instead, DFT ends with 2 of the 56 atoms over 0.15 Å from the places that are given, by up to 0.32 Å for H, in a cell that is strained by up to 2%. That is 29 meV higher for all 56 atoms together.", "No moments survive from a start with parallel spins.", "The band gap is indirect, from a point near k = (0.23, 0.18, 0.45) to a point near k = (−0.16, 0.35, 0.19). The least direct gap lies at the zone-boundary point k = (0, 0.5, 0). Here k is in the reciprocal axes of the conventional cell."]}, "run_times": {"relaxation_and_ground_state": ["The learned potential PET-MAD, first guess at the structure, which DFT may not use (56 atoms): 36 s on 4 vCPUs (AMD EPYC).", "r²SCAN+rVV10 single point, 2 runs (56 atoms, 18 k-points, spin-polarised): 15 to 17 s each on 16 vCPUs (Intel Xeon).", "r²SCAN+rVV10 relaxation, 7 runs (56 atoms): from 10 s (18 k-points, 2 steps) to 31 s (18 k-points, 9 steps) on 16 vCPUs, summing to 2.8 min.", "r²SCAN+rVV10 single point with band energies, 3 runs (56 atoms, 18 k-points): from 11 s (bands at 47 k-points) to 14 s (bands at 91 k-points) on 16 vCPUs, summing to 37 s.", "Together these used 66 vCPU-minutes."]}}